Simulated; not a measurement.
{"formula": "Nb2MoSe6", "space_group": "C2/m", "property": "band gap", "method": {"name": "HSE06, without phonons or spin–orbit coupling", "program": "dft", "known_error": "In our tests HSE06 closed several narrow gaps, of up to 0.3 eV, and an optical one of 0.75 eV. A zero can also be false where the real crystal has a lower symmetry."}, "notes": ["The calculation keeps the crystal's symmetry, so it could miss a gap that needs orbitals or charges to order, or atoms to pair."], "structure": {"cell": {"a": 16.425, "b": 3.445, "c": 7.511, "beta": 111.13}, "sites": [["Nb", "4i", 0.353, 0, 0.7083], ["Mo", "2a", 0, 0, 0], ["Se", "4i", 0.1679, 0, 0.0633], ["Se", "4i", 0.1728, 0, 0.5691], ["Se", "4i", 0.4901, 0, 0.2492]], "relaxed_in": "r²SCAN+rVV10", "starting_structure": "a calculated one from the Alexandria database"}, "values": {"band_gap_eV": 0.0}, "ground_state": {"method": "r²SCAN+rVV10", "program": "dft", "energy_above_hull_meV_per_atom": 76, "band_gap_eV": 0.0, "magnetic_order": "none"}, "notes_on_the_results": {"notes": ["The valence and conduction bands overlap, by at least 0.55 eV."]}, "run_times": {"this_property": ["HSE06 single point with band energies (9 atoms, 80 k-points, bands at 12 k-points): 37 s on 16 vCPUs (AMD EPYC).", "HSE06 single point (9 atoms, 80 k-points): 28 s on 16 vCPUs (Intel Xeon).", "Together these used 17 vCPU-minutes."]}}